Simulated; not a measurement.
{"formula": "KCaPuBr6", "space_group": "P-31c", "property": "magnetic ground state among collinear orders", "method": {"name": "r²SCAN+rVV10", "program": "dft", "known_error": "On compounds of Ce, Yb and the actinides in our tests, it told rightly whether a magnet has a net moment or is an antiferromagnet in 29 of 41, and gave moments to 30 of 43 that have no magnetic order."}, "notes": ["The moments are spins alone, and a site's is that within a sphere whose radius is about 0.4 of its atom's shortest bond.", "The values with spin–orbit coupling rest on a further run, with no atom moved and the spins started along c. All the others leave it out. A small change in an actinide's spin doesn't show that the coupling matters little.", "A partly filled 5f shell has several states in r²SCAN, and a calculation can end in one that is up to 0.1 eV per atom above the lowest, with another gap and another ranking of the magnetic orders.", "The moments on plutonium are the spins alone, without the orbital moment, which opposes the spin and is usually as large or larger. The real moments on plutonium, and their order, may be quite different, or they may vanish. With five 5f electrons plutonium's real moment is about 1 μB at most, and with six it is zero, so a larger spin here doesn't mean a larger real moment.", "r²SCAN puts the filled 5f levels of plutonium too high and the empty ones too low, so the real gap may be much wider than r²SCAN's, as it was by 1.5 to 2 eV in our tests of three dioxides.", "With spin–orbit coupling a gap in r²SCAN+rVV10 is usually too narrow, so it needn't be nearer the real one than the gap without."], "caution": "Some of these results are doubtful; see the notes after them.", "structure": {"cell": {"a": 7.458, "c": 13.531}, "sites": [["K", "2b", 0, 0, 0], ["Ca", "2c", "1/3", "2/3", 0.25], ["Pu", "2d", "2/3", "1/3", 0.25], ["Br", "12i", 0.0005, 0.3653, 0.6298]], "relaxed_in": "r²SCAN+rVV10", "starting_structure": "a calculated one from the Alexandria database"}, "values": {"magnetic_order": "antiferromagnetic", "kind_of_order_is_decided_in_this_method": true, "net_moment_μB_per_formula_unit": 0.0, "site_moments_μB": {"Pu": [4.8, -4.8]}, "with_spin_orbit": {"sizes_of_spin_moments_μB": {"Pu": 4.64}}, "without_it_on_the_same_k_points": {"sizes_of_spin_moments_μB": {"Pu": 4.8}}, "list_of_orders": [{"order": "spins opposed in all of the Pu–Pu pairs at 7.42 Å, half at 7.49 Å and none at 8.00 Å", "energy_meV_per_magnetic_atom": -0.6}, {"order": "the ground state's order (spins opposed in all of the Pu–Pu pairs at 7.42 Å, half at 7.49 Å and all at 8.00 Å)", "energy_meV_per_magnetic_atom": -0.5}, {"order": "parallel spins", "energy_meV_per_magnetic_atom": 0}, {"order": "spins opposed in none of the Pu–Pu pairs at 7.42 Å, all at 7.49 Å and all at 8.00 Å", "energy_meV_per_magnetic_atom": 0.0}]}, "ground_state": {"method": "r²SCAN+rVV10", "program": "dft", "energy_above_hull_meV_per_atom": 31}, "notes_on_the_results": {"notes": ["By their coarse meshes of k-points, the list's energies can be several meV off.", "The lowest orders that were compared lie within 1 meV per magnetic atom of each other, so in this method the crystal would order only below about 10 K, if at all, unless other pairs of spins couple more strongly.", "Spins are opposed in 2/3 of the Pu–Pu pairs at 7.46 Å and in half at 8.02 Å. The spins form (101) layers 1.0 to 4.9 Å apart, two up and two down. With its spins parallel, the net moment is 5.00 μB per formula unit, which counts the spin outside the spheres too.", "This is the lowest state found from 14 collinear starts. The list's distances and energies, per Pu, are from rougher runs with fewer k-points, on one structure close to the final one. With the two compared states relaxed and with the full k-points, this state lies 3.2 meV per Pu below parallel spins. The order that is lowest in the list has no final run to set against this one, so the pattern of the opposed spins is in doubt. The list leaves out further states, from 0.0 up.", "The starting structure's symmetry leaves electrons in a partly filled degenerate level, so strains that split it were tried too, and led to this state. Parallel spins weren't found with the same distortion, so the small difference between the two may hold more than a coupling of the spins.", "Spin–orbit coupling, which the search of orders leaves out, splits an f shell's levels by itself, so the real crystal may gain nothing by distorting.", "A distortion to a lower symmetry strains the crystal by up to 0.3% and shifts atoms by up to 0.02 Å, which is averaged out in the structure that is given.", "The ground state's band edges weren't searched for again with spin–orbit coupling, so its gap with that may be too wide."]}}